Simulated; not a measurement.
{"series": "Binding of L, with a charge of 0, to give Fe(III) with 2 × L, at a net charge of +3", "what_changes": "the ligand L", "about": "These values are gathered from the members' own records, and the series may have further members that aren't given here. A pair of members is compared in the methods that have both. The methods disagree on it if two put it in opposite orders, each by more than any stated margin, and it's otherwise too close to tell if one is within that margin. Signs are counted likewise. A percentage is null where the mean size is within the margin. Agreement between methods doesn't show that they're right.", "quantities": [{"quantity": "log₁₀ K of binding, with 12 outer waters", "methods_and_checks": ["Single points in def2-TZVPD and SMD water, with any CCSD(T) in a local approximation (DLPNO) and near its basis limit, on B3LYP-D4's structures and vibrations of the lowest forms that a learned potential proposed, at 25 °C. Any CCSD(T) has ωB97M-V's outer waters. All methods share their arrangements, which scatter by about 6 kJ/mol a solute, so small differences between members may be chance. Against 553 binding constants that were measured, or follow from measured constants, ωB97M-V's values with 12 outer waters were 2.5 powers of ten off on average (50% of their mean size), with a mean error of +1.8. The other methods' average misses were: PBE0-D3(BJ) 3.3, r²SCAN-D4 2.9, CCSD(T) 2.5 (on 131). Between like-charged cases that differ only in the ion or the ligand, the 2741 changes were off by 67% of their measured mean size, and 92% of the 1754 of a power of ten or more had the right sign. Within one oxidation state, the 2708 changes were off by 67% of their measured mean size, and 92% of the 1736 of a power of ten or more had the right sign. The check of ωB97M-V, whose marks were 2 powers of ten, 50% and 85%, was missed."], "members": [{"member": "1,2,4-triazole, as C₂H₃N₃", "note": "[Fe(C₂H₃N₃)(H₂O)₅]³⁺ + C₂H₃N₃ ⇌ [Fe(C₂H₃N₃)₂(H₂O)₄]³⁺ + H₂O.", "ωB97M-V": -0.4, "PBE0-D3(BJ)": -0.2, "r²SCAN-D4": -0.6}, {"member": "ammonia, as NH₃", "note": "[Fe(NH₃)(H₂O)₅]³⁺ + NH₃ ⇌ [Fe(NH₃)₂(H₂O)₄]³⁺ + H₂O.", "ωB97M-V": 4.6, "PBE0-D3(BJ)": 4.7, "r²SCAN-D4": 4.5}, {"member": "benzotriazole, as C₆H₅N₃", "note": "[Fe(C₆H₅N₃)(H₂O)₅]³⁺ + C₆H₅N₃ ⇌ [Fe(C₆H₅N₃)₂(H₂O)₄]³⁺ + H₂O. Its record lists a doubt.", "ωB97M-V": 1.4, "PBE0-D3(BJ)": 1.3, "r²SCAN-D4": 0.7}, {"member": "ethanolamine, as C₂H₇NO", "note": "[Fe(C₂H₇NO)(H₂O)₅]³⁺ + C₂H₇NO ⇌ [Fe(C₂H₈NO)₂(OH)₂(H₂O)₂]³⁺ + H₂O.", "ωB97M-V": 6.0, "PBE0-D3(BJ)": 5.4, "r²SCAN-D4": 5.1}, {"member": "ethylenediamine, as C₂H₈N₂", "note": "[Fe(C₂H₉N₂)(OH)(H₂O)₄]³⁺ + C₂H₈N₂ ⇌ [Fe(C₂H₈N₂)₂(H₂O)₂]³⁺ + 3 H₂O. Its record lists a doubt.", "ωB97M-V": 9.9, "PBE0-D3(BJ)": 4.6, "r²SCAN-D4": 7.8}, {"member": "hydroxylamine, as NH₂OH", "note": "[Fe(NH₂OH)(H₂O)₅]³⁺ + NH₂OH ⇌ [Fe(NH₂OH)₂(H₂O)₄]³⁺ + H₂O.", "ωB97M-V": 2.0, "PBE0-D3(BJ)": 2.6, "r²SCAN-D4": 3.0}, {"member": "imidazole, as C₃H₄N₂", "note": "[Fe(C₃H₄N₂)(H₂O)₅]³⁺ + C₃H₄N₂ ⇌ [Fe(C₃H₄N₂)₂(H₂O)₄]³⁺ + H₂O.", "ωB97M-V": 5.3, "PBE0-D3(BJ)": 5.0, "r²SCAN-D4": 4.2}, {"member": "pyrazole, as C₃H₄N₂", "note": "[Fe(C₃H₄N₂)(H₂O)₅]³⁺ + C₃H₄N₂ ⇌ [Fe(C₃H₄N₂)₂(H₂O)₄]³⁺ + H₂O.", "ωB97M-V": 3.3, "PBE0-D3(BJ)": 2.9, "r²SCAN-D4": 3.3}], "agreement": {"margin": 0.5, "all methods": {"on_each_member's_sign": {"agree": 7, "disagree": 0, "too_close_to_tell": 1}, "on_each_pair's_order": {"agree": 22, "disagree": 1, "too_close_to_tell": 5}}, "PBE0-D3(BJ) against ωB97M-V": {"on_each_member's_sign": {"agree": 7, "disagree": 0, "too_close_to_tell": 1}, "on_each_pair's_order": {"agree": 22, "disagree": 1, "too_close_to_tell": 5}, "mean_difference": -0.725, "mean_absolute_difference_as_percent_of_the_mean_size": 23.1, "mean_absolute_difference_in_changes_between_members_as_percent_of_their_mean_size": 44.2}, "r²SCAN-D4 against ωB97M-V": {"on_each_member's_sign": {"agree": 7, "disagree": 0, "too_close_to_tell": 1}, "on_each_pair's_order": {"agree": 26, "disagree": 0, "too_close_to_tell": 2}, "mean_difference": -0.512, "mean_absolute_difference_as_percent_of_the_mean_size": 18.5, "mean_absolute_difference_in_changes_between_members_as_percent_of_their_mean_size": 28.3}}}, {"quantity": "log₁₀ K of binding, with no outer waters", "methods_and_checks": ["Single points in def2-TZVPD and SMD water, with any CCSD(T) in a local approximation (DLPNO) and near its basis limit, on B3LYP-D4's structures and vibrations of the lowest forms that a learned potential proposed, at 25 °C. Each species' form was chosen by ωB97M-V, allowing for outer waters, and so needn't be its lowest without them, or in another method. Against 553 binding constants that were measured, or follow from measured constants, ωB97M-V's values with no outer waters were 9.3 powers of ten off on average (185% of their mean size), with a mean error of +9.3. The other methods' average misses were: PBE0-D3(BJ) 10.0, r²SCAN-D4 10.1, LC-ωPBE-D3(BJ) 10.4, CCSD(T) 9.1 (on 188). Between like-charged cases that differ only in the ion or the ligand, the 2741 changes were off by 121% of their measured mean size, and 93% of the 1754 of a power of ten or more had the right sign. Within one oxidation state, the 2708 changes were off by 120% of their measured mean size, and 93% of the 1736 of a power of ten or more had the right sign. The check of ωB97M-V, whose marks were 2 powers of ten, 50% and 85%, was missed."], "members": [{"member": "1,2,4-triazole, as C₂H₃N₃", "note": "[Fe(C₂H₃N₃)(H₂O)₅]³⁺ + C₂H₃N₃ ⇌ [Fe(C₂H₃N₃)₂(H₂O)₄]³⁺ + H₂O.", "ωB97M-V": 1.1, "PBE0-D3(BJ)": 1.9, "r²SCAN-D4": 1.2, "LC-ωPBE-D3(BJ)": 2.3}, {"member": "ammonia, as NH₃", "note": "[Fe(NH₃)(H₂O)₅]³⁺ + NH₃ ⇌ [Fe(NH₃)₂(H₂O)₄]³⁺ + H₂O.", "ωB97M-V": 5.7, "PBE0-D3(BJ)": 6.5, "r²SCAN-D4": 5.8, "LC-ωPBE-D3(BJ)": 6.9}, {"member": "benzotriazole, as C₆H₅N₃", "note": "[Fe(C₆H₅N₃)(H₂O)₅]³⁺ + C₆H₅N₃ ⇌ [Fe(C₆H₅N₃)₂(H₂O)₄]³⁺ + H₂O. Its record lists a doubt.", "ωB97M-V": 1.9, "PBE0-D3(BJ)": 2.5, "r²SCAN-D4": 2.2, "LC-ωPBE-D3(BJ)": 3.3}, {"member": "ethanolamine, as C₂H₇NO", "note": "[Fe(C₂H₇NO)(H₂O)₅]³⁺ + C₂H₇NO ⇌ [Fe(C₂H₈NO)₂(OH)₂(H₂O)₂]³⁺ + H₂O.", "ωB97M-V": 8.6, "PBE0-D3(BJ)": 9.1, "r²SCAN-D4": 8.4, "LC-ωPBE-D3(BJ)": 9.4}, {"member": "ethylenediamine, as C₂H₈N₂", "note": "[Fe(C₂H₉N₂)(OH)(H₂O)₄]³⁺ + C₂H₈N₂ ⇌ [Fe(C₂H₈N₂)₂(H₂O)₂]³⁺ + 3 H₂O. Its record lists a doubt.", "ωB97M-V": 10.9, "PBE0-D3(BJ)": 6.5, "r²SCAN-D4": 9.9, "LC-ωPBE-D3(BJ)": 16.4}, {"member": "hydroxylamine, as NH₂OH", "note": "[Fe(NH₂OH)(H₂O)₅]³⁺ + NH₂OH ⇌ [Fe(NH₂OH)₂(H₂O)₄]³⁺ + H₂O.", "ωB97M-V": 6.1, "PBE0-D3(BJ)": 7.2, "r²SCAN-D4": 7.8, "LC-ωPBE-D3(BJ)": 7.1}, {"member": "imidazole, as C₃H₄N₂", "note": "[Fe(C₃H₄N₂)(H₂O)₅]³⁺ + C₃H₄N₂ ⇌ [Fe(C₃H₄N₂)₂(H₂O)₄]³⁺ + H₂O.", "ωB97M-V": 6.0, "PBE0-D3(BJ)": 6.6, "r²SCAN-D4": 5.8, "LC-ωPBE-D3(BJ)": 7.3}, {"member": "pyrazole, as C₃H₄N₂", "note": "[Fe(C₃H₄N₂)(H₂O)₅]³⁺ + C₃H₄N₂ ⇌ [Fe(C₃H₄N₂)₂(H₂O)₄]³⁺ + H₂O.", "ωB97M-V": 2.9, "PBE0-D3(BJ)": 3.8, "r²SCAN-D4": 3.5, "LC-ωPBE-D3(BJ)": 4.1}], "agreement": {"margin": 0.5, "all methods": {"on_each_member's_sign": {"agree": 8, "disagree": 0}, "on_each_pair's_order": {"agree": 21, "disagree": 2, "too_close_to_tell": 5}}, "PBE0-D3(BJ) against ωB97M-V": {"on_each_member's_sign": {"agree": 8, "disagree": 0}, "on_each_pair's_order": {"agree": 21, "disagree": 2, "too_close_to_tell": 5}, "mean_difference": 0.112, "mean_absolute_difference_as_percent_of_the_mean_size": 22.5, "mean_absolute_difference_in_changes_between_members_as_percent_of_their_mean_size": 36.9}, "r²SCAN-D4 against ωB97M-V": {"on_each_member's_sign": {"agree": 8, "disagree": 0}, "on_each_pair's_order": {"agree": 25, "disagree": 0, "too_close_to_tell": 3}, "mean_difference": 0.175, "mean_absolute_difference_as_percent_of_the_mean_size": 9.7, "mean_absolute_difference_in_changes_between_members_as_percent_of_their_mean_size": 21.8}, "LC-ωPBE-D3(BJ) against ωB97M-V": {"on_each_member's_sign": {"agree": 8, "disagree": 0}, "on_each_pair's_order": {"agree": 25, "disagree": 0, "too_close_to_tell": 3}, "mean_difference": 1.7, "mean_absolute_difference_as_percent_of_the_mean_size": 31.5, "mean_absolute_difference_in_changes_between_members_as_percent_of_their_mean_size": 31.4}}}, {"quantity": "the product's shortest bond from the centre to that ligand, in Å", "methods_and_checks": ["B3LYP-D4 in C-PCM water, with no outer waters. Each species' form was chosen by ωB97M-V, allowing for outer waters, and so needn't be its lowest without them, or in another method."], "members": [{"member": "1,2,4-triazole, as C₂H₃N₃", "note": "In [Fe(C₂H₃N₃)₂(H₂O)₄]³⁺.", "B3LYP-D4": 2.089}, {"member": "ammonia, as NH₃", "note": "In [Fe(NH₃)₂(H₂O)₄]³⁺.", "B3LYP-D4": 2.096}, {"member": "benzotriazole, as C₆H₅N₃", "note": "In [Fe(C₆H₅N₃)₂(H₂O)₄]³⁺.", "B3LYP-D4": 2.069}, {"member": "ethanolamine, as C₂H₇NO", "note": "In [Fe(C₂H₈NO)₂(OH)₂(H₂O)₂]³⁺.", "B3LYP-D4": 2.106}, {"member": "ethylenediamine, as C₂H₈N₂", "note": "In [Fe(C₂H₈N₂)₂(H₂O)₂]³⁺.", "B3LYP-D4": 1.974}, {"member": "hydroxylamine, as NH₂OH", "note": "In [Fe(NH₂OH)₂(H₂O)₄]³⁺.", "B3LYP-D4": 1.924}, {"member": "imidazole, as C₃H₄N₂", "note": "In [Fe(C₃H₄N₂)₂(H₂O)₄]³⁺.", "B3LYP-D4": 2.038}, {"member": "pyrazole, as C₃H₄N₂", "note": "In [Fe(C₃H₄N₂)₂(H₂O)₄]³⁺.", "B3LYP-D4": 2.031}]}]}